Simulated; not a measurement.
{"formula": "Mg5CdO6", "space_group": "C2/m", "property": "refractive index and optical absorption", "method": {"name": "r²SCAN by independent particles, moved to HSE06's gap, without excitons, local fields, phonons or spin–orbit coupling", "program": "dft", "known_error": "In our tests on 54 crystals with direct gaps over 1.2 eV, it missed the refractive index measured below the gap by 3% on average, while Abbe numbers were about a quarter too high, and absorption near the edge was often only half the measured."}, "notes": ["The remaining notes are on the crystal's structure and ground state.", "The gap in r²SCAN is typically 20 to 30% too narrow, by our tests."], "structure": {"cell": {"a": 5.284, "b": 9.145, "c": 5.275, "beta": 109.63}, "sites": [["Mg", "2a", 0, 0, 0], ["Mg", "4g", 0, 0.3331, 0], ["Mg", "4h", 0, 0.1675, 0.5], ["Cd", "2d", 0, 0.5, 0.5], ["O", "4i", 0.2371, 0, 0.7657], ["O", "8j", 0.2373, 0.1761, 0.2434]], "relaxed_in": "r²SCAN", "starting_structure": "a calculated one from the Alexandria database"}, "values": {"refractive_index_at_long_wavelengths": 1.78, "electronic_permittivity": 3.17, "refractive_index_at_589_nm": 1.8, "birefringence_at_long_wavelengths": 0.004, "birefringence_at_589_nm": 0.004, "abbe_number": 48, "onset_of_direct_absorption_at_1_per_μm_eV": 5.18, "onset_above_band_gap_eV": 0.63, "onset_of_direct_absorption_at_10_per_μm_eV": 5.61, "direct_absorption_at_589_nm_per_μm": 0, "efficiency_of_an_ideal_solar_cell_0.5_μm_thick_by_direct_absorption_percent": 0.0}, "ground_state": {"method": "r²SCAN", "program": "dft", "energy_above_hull_meV_per_atom": 55, "magnetic_order": "none"}, "notes_on_the_results": {"notes": ["Every transition is moved up by 0.93 eV, which makes the least direct gap 5.01 eV, as in HSE06. The band gap in HSE06 is 4.55 eV, and without phonons nothing is absorbed between the two.", "The transition across r²SCAN's least direct gap, at Γ, is forbidden or nearly so: its Kane energy 2|p|²/m is under 0.01 eV. The first transition at that point whose mean Kane energy is 1 eV or more lies 0.20 eV higher.", "The polarisations' onsets lie close together: their spread, from where one reaches 1 per μm to where all do, is 0.02 eV.", "Up to 12 eV, the mean ε₂, smoothed, has a peak of 3.1 at 8.9 eV.", "The onsets share the error of HSE06's gap. In our tests on crystals other than halides to which it gave 4 to 6 eV, HSE06 missed 14 measured band gaps by 0.4 eV on average, nearly always too narrow, and 28 edges of absorption by as much, either way."]}, "run_times": {"this_property": ["HSE06 single point with band energies (12 atoms, 36 k-points, bands at 2 k-points): 13 s on 16 vCPUs (AMD EPYC).", "r²SCAN single point with independent-particle optics, 2 runs (12 atoms, 135 k-points): 10 s (1 k-point for the optics, 19 empty bands) and 3.2 min (30 empty bands) on 4 vCPUs (AMD EPYC).", "Together these used 17 vCPU-minutes."]}}